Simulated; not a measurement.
{"formula": "Y4ZnS3", "space_group": "I4/mmm", "property": "band gap", "method": {"name": "HSE06, without phonons or spin–orbit coupling", "program": "dft", "known_error": "In our tests HSE06 closed several narrow gaps, of up to 0.3 eV, and an optical one of 0.75 eV. A zero can also be false where the real crystal has a lower symmetry."}, "notes": ["The calculation keeps the crystal's symmetry, so it could miss a gap that needs orbitals or charges to order, or atoms to pair."], "values": {"band_gap_eV": 0.0}, "structure": {"cell": {"a": 5.617, "c": 11.207}, "sites": [["Y", "4c", 0, 0.5, 0], ["Y", "4e", 0, 0, 0.2531], ["Zn", "2a", 0, 0, 0], ["S", "2b", 0, 0, 0.5], ["S", "4d", 0, 0.5, 0.25]], "relaxed_in": "r²SCAN", "starting_structure": "a calculated one from the Alexandria database"}, "ground_state": {"method": "r²SCAN", "program": "dft", "energy_above_hull_meV_per_atom": 11, "band_gap_eV": 0.0, "magnetic_order": "none"}, "run_times": {"this_property": ["HSE06 single point with band energies (8 atoms, 75 k-points, bands at 11 k-points): 62 s on 16 vCPUs (AMD EPYC)."]}}